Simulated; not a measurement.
{"formula": "MgH2", "space_group": "P4_2/mnm", "property": "the formation energy and the cohesive energy", "method": {"name": "the RPA on formation and cohesion, starting from the crystal as relaxed in r²SCAN", "program": "VASP 6.6.1", "as_run": ["VASP calculated the energy by the RPA, with exact exchange, on r²SCAN's orbitals, for the structure that r²SCAN relaxed, and moved no atom."], "by_quantity": ["formation energy, cohesive energy: RPA"], "in_general": "Exact exchange plus correlation in the random-phase approximation (RPA), on r²SCAN's orbitals, for the relaxed crystal, its elements and most free atoms, without vibrations. It takes metals and magnets. In our tests it missed 41 measured formation enthalpies by 0.05 eV per atom on average, and r²SCAN by 0.07. Twelve light insulators' cohesive energies were 0.1 to 0.4 eV per atom below the measurements in Goldzak et al. (2022). VASP gives the exchange and correlation energies. In a second check, our DFT code repeats them for the crystal and most elements, but no free atom. Our own scripts combine and extrapolate runs with several cutoffs, k-meshes, boxes and frozen cores.", "caveats": ["The error is judged from the changes with the k-mesh and from tests against a second program. The cohesive energy's error also has an allowance for the free atoms, which is largest, and partly a guess, for an open d shell. Both errors leave out the RPA's own error.", "The RPA's orbitals, r²SCAN's and not PBEsol's, were chosen here partly because they matched measured energies and volumes slightly better, in tests that may have included this crystal."]}, "notes": ["VASP calculated the energy by the RPA, with exact exchange, on r²SCAN's orbitals, for the structure that r²SCAN relaxed, and moved no atom.", "The error is judged from the changes with the k-mesh and from tests against a second program. The cohesive energy's error also has an allowance for the free atoms, which is largest, and partly a guess, for an open d shell. Both errors leave out the RPA's own error. Between two forms of one formula the elements cancel, which usually leaves an error of 0.01 to 0.025 eV per atom. The calculations went as far as 63 k-points for MgH₂."], "values": {"formation_energy_by_the_RPA_in_eV_per_atom": -0.29, "cohesive_energy_by_the_RPA_in_eV_per_atom": 2.29}, "structure": {"cell": {"a": 4.484, "c": 2.997}, "sites": [["Mg", "2a", 0, 0, 0], ["H", "4f", 0.3047, 0.3047, 0]], "relaxed_in": "r²SCAN", "starting_structure": "a measured one from the Crystallography Open Database"}, "notes_on_the_results": {"notes": ["Formation energy by the RPA: −0.29 ± 0.03 eV per atom, from hcp Mg (space group P6_3/mmc) and H₂ molecules, whose energies were found beforehand. Solid Mg is as r²SCAN+rVV10 relaxed it.", "r²SCAN itself gives a formation energy of −0.265 eV per atom.", "Cohesive energy by the RPA: 2.29 ± 0.05 eV per atom, from free atoms, without zero-point motion. For comparison, it gives 1.37 for hcp Mg and 2.32 for H₂ molecules, in eV per atom.", "r²SCAN itself gives a cohesive energy of 2.39 eV per atom. On the same structure as the RPA, exact exchange alone gives 1.7 eV per atom."], "on_the_method": {"uncertainty_of_the_calculation": {"formation energy": "0.03 eV per atom", "cohesive energy": "0.05 eV per atom"}}}, "run_times": {"this_calculation": ["Choice of k-meshes: 2 s on 4 vCPUs (Intel Xeon).", "VASP, r²SCAN ground state, 4 runs (6 atoms): from 9 s (63 k-points) to 16 s (432 k-points) on 16 vCPUs, summing to 48 s.", "VASP, RPA@r²SCAN total energy with its ground state (6 atoms, 12 k-points, 540 eV cutoff, all bands, 360 eV response cutoff): 4.0 min on 16 vCPUs (AMD EPYC).", "VASP, RPA@r²SCAN total energy at reduced cutoffs with its ground state, 3 runs (6 atoms, 400 eV cutoff, bands to 220 eV, 150 eV response cutoff): from 23 s (12 k-points) to 1.9 min (63 k-points) on 16 vCPUs (Intel Xeon), summing to 3.2 min.", "Together these used 2.1 vCPU-hours."]}}